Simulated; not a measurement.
{"formula": "In7GaO12", "space_group": "C2/c", "property": "vacancy", "of": {"defect": "Ga vacancy", "charge": 0}, "method": {"name": "r²SCAN supercell, relaxed in a fixed cell", "program": "dft", "known_error": "In 25 pure metals the vacancy's energy was 0.3 eV from the measured one on average and up to 1.1 eV off, and five vacancies other than O's in compounds with a gap were 0.2 to 1.1 eV too low; no alloy or metallic compound was checked, and of magnetic compounds only two oxides, whose O vacancies were 0.3 and 0.9 eV too high."}, "notes": ["It is in a supercell of 80 atoms that repeats every 10.0 Å.", "In the compound the chemical potential of Ga is at most its element's, and wherever it is lower, the vacancy costs less by as much.", "Only the neutral defect was calculated, though in a crystal with a gap a charged one may cost less.", "The remaining notes are on the crystal's structure and ground state.", "The gap of an oxide of Zn, Cd, In or tetravalent Sn in r²SCAN is often half the real one."], "values": {"formation_energy_with_its_atom_put_in_its_element_eV": 9.62, "the_same_with_no_atom_moved_eV": 11.42, "element_as": "α-Ga (space group Cmce)", "change_of_net_moment_muB": 1.0}, "structure": {"cell": {"a": 14.171, "b": 10.045, "c": 10.043, "beta": 134.84}, "sites": [["In", "4a", 0, 0, 0], ["In", "4e", 0, 0.2204, 0.25], ["In", "4e", 0, 0.7093, 0.25], ["In", "8f", 0.2148, 0.2512, 0.7178], ["In", "8f", 0.2446, 0.4973, 0.5299], ["Ga", "4b", 0, 0.5, 0], ["O", "8f", 0.0841, 0.3729, 0.4545], ["O", "8f", 0.098, 0.1341, 0.7419], ["O", "8f", 0.1269, 0.3665, 0.0392], ["O", "8f", 0.1336, 0.4155, 0.7617], ["O", "8f", 0.1346, 0.1396, 0.2293], ["O", "8f", 0.1398, 0.0983, 0.5065]], "relaxed_in": "r²SCAN", "starting_structure": "an ordered model of a disordered alloy, made by putting other elements into a structure from the Materials Project or the Crystallography Open Database and relaxing it with the learned potential PET-OMat"}, "ground_state": {"method": "r²SCAN", "program": "dft", "energy_above_hull_meV_per_atom": 19, "magnetic_order": "none"}, "notes_on_the_results": {"notes": ["Relaxing moves the nearest atoms: 6 O by between 0.53 Å inwards and 0.55 Å outwards. That counts only the distance from the site, and the whole move is up to 1.26 Å. The distances that shorten by 0.4 Å or more, to under 3.6 Å, are 1 O–O from 3.05 to 1.32 Å, 1 In–O from 4.08 to 3.04 Å, 1 In–O from 3.99 to 3.17 Å, 1 In–O from 3.69 to 3.29 Å, 1 In–O from 3.87 to 3.44 Å, 1 O–O from 3.27 to 2.66 Å and 1 more, which may include new bonds.", "The crystal's gap in r²SCAN is 1.71 eV, and the vacancy leaves 1.0 electrons in it, about 0.5 eV above the valence band. Its empty levels lie down to about 0.1 eV under the conduction band, and further filled levels lie up to about 0.3 eV above the valence band.", "A learned potential (PET-OMat) gave DFT its first guess. It also pushed the atoms around this vacancy to look for other minima, and the lowest that it reached in that way led DFT to the form that counts. Such a search can miss a still lower one. Four further starting structures for DFT had a new bond between two of the vacancy's anions. Those gave no clearly lower form. Also relaxed: the same site from a starting structure with bonded anions, 0.24 eV higher (its largest move is O's 1.52 Å, its shortest new contact is O–O at 1.34 Å and its highest filled level lies about 0.5 eV above the valence band); the same site from a starting structure with bonded anions, 0.30 eV higher (its largest move is O's 1.46 Å, its shortest new contact is O–O at 1.34 Å and its highest filled level lies about 0.5 eV above the valence band); the same site from a starting structure with bonded anions, 0.35 eV higher (its largest move is O's 1.49 Å, its shortest new contact is O–O at 1.34 Å and its highest filled level lies about 0.4 eV above the valence band); the same site from its first guess, 0.71 eV higher."]}, "run_times": {"this_property": ["The learned potential PET-OMat, relaxations of a supercell with a vacancy (79 atoms, 1 defect position): 32 s on 16 vCPUs (Intel Xeon).", "r²SCAN relaxation in a fixed cell, 15 runs (8 k-points): from 38 s (79 atoms, 5 steps) to 3.0 min (79 atoms, spin-polarised, 13 steps) on 16 vCPUs (AMD EPYC), summing to 25 min.", "r²SCAN single point, 19 runs: from 14 s (40 atoms, 54 k-points) to 3.2 min (79 atoms, 3×3×3 k-mesh, spin-polarised) on 16 vCPUs, summing to 20 min.", "r²SCAN single point (40 atoms, 16 k-points): 13 s on 4 vCPUs (AMD EPYC).", "Together these used 12 vCPU-hours.", "Its runs, timed or not, include those on the perfect crystal, but not any shared ones behind its element's energy."]}}